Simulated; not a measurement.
{"formula": "Li2ZrO3", "space_group": "C2/c", "property": "a calculation that gave no result", "of": "relaxed structure and ground state", "method": {"name": "AM05", "program": "VASP 6.6.1", "in_general": "The crystal is relaxed with density functional theory in VASP, a plane-wave PAW code, using AM05, a GGA functional, with spin. DFT starts from a learned potential's guess (PET-MAD or PET-OMat) where that lies near the starting structure, and from the starting structure too where the guess goes far. A few collinear magnetic orders are tried wherever a moment survives, and the relaxation keeps the starting symmetry unless such an order lowers it. All this is at 0 K, for perfectly ordered crystals, without zero-point energy, spin–orbit coupling, a Hubbard U or long-range dispersion forces. VASP gives the energies, forces and stresses, and our own optimiser moves the atoms and the cell, with the stress corrected for the finite cutoff."}, "notes": ["Its times may leave out other runs that it had begun."], "structure": {"relaxed_in": null, "starting_structure": "a calculated one from the Materials Project", "before_relaxation": {"space_group": "C2/c", "cell": {"a": 5.349, "b": 9.029, "c": 5.385, "beta": 111.78}, "sites": [["Li", "4e", 0, 0.2403, 0.25], ["Li", "4e", 0, 0.9242, 0.25], ["Zr", "4e", 0, 0.5913, 0.25], ["O", "4c", 0.25, 0.25, 0], ["O", "8f", 0.2321, 0.4241, 0.5117]]}}, "notes_on_the_results": {"notes": ["The electrons did not reach self-consistency."]}, "run_times": {"this_calculation": ["VASP, AM05 single point, with its SCF unconverged, 2 runs (12 atoms, 36 k-points, spin-polarised, light settings): 8.0 to 8.6 min each on 16 vCPUs (AMD EPYC).", "VASP, check of an input that wasn't run, unfinished: 2 s on 16 vCPUs (AMD EPYC).", "Together these used 4.4 vCPU-hours."]}}